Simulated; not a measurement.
{"formula": "Ba6AgI5", "space_group": "C2/m", "property": "Bader charges", "method": {"name": "r²SCAN+rVV10, with Bader's analysis of the density", "program": "our DFT code", "known_error": "In our tests on over 100 crystals, our DFT code's and VASP's mean charges of an element differed by 0.01 e in the median, and by about 0.3 e at most, in perchlorates, where our DFT code's match a calculation with all the electrons."}, "notes": ["A Bader charge is not an oxidation state: in a salt it's usually smaller, and in an alloy it also counts how the atoms share the space.", "Our own script averages the atoms' charges, and gives any maximum of the density on a bond between two like atoms of a non-metal or metalloid to those atoms.", "Electrons between the atoms, as in an electride, count as an atom's unless the density has a maximum there.", "The values leave out spin–orbit coupling.", "The remaining notes are on the crystal's structure and ground state.", "Without a U, r²SCAN+rVV10 can turn an insulating oxide or halide with moments into a metal.", "r²SCAN+rVV10 can give a metal moments that are too large, or that the real one lacks, and can choose the wrong order."], "values": {"mean_charges_e": {"Ag": -1.97, "Ba": 1.18, "I": -1.02}, "mean_basin_volumes_Å3": {"Ag": 53.8, "Ba": 32.2, "I": 51.5}}, "structure": {"cell": {"a": 8.608, "b": 14.734, "c": 8.44, "beta": 109.44}, "sites": [["Ag", "2a", 0, 0, 0], ["Ba", "4i", 0.2323, 0, 0.7505], ["Ba", "8j", 0.2353, 0.1582, 0.2351], ["I", "2d", 0, 0.5, 0.5], ["I", "4g", 0, 0.3366, 0], ["I", "4h", 0, 0.179, 0.5]], "relaxed_in": "r²SCAN+rVV10", "starting_structure": "a calculated one from the Alexandria database"}, "ground_state": {"method": "r²SCAN+rVV10", "program": "our DFT code", "energy_above_hull_meV_per_atom": 0, "magnetic_order": "antiferromagnetic"}, "run_times": {"this_property": ["Our DFT code, r²SCAN+rVV10 single point with Bader charges (24 atoms, 90 k-points, spin-polarised): 4.5 min on 16 vCPUs (Intel Xeon)."]}}